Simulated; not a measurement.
{"formula": "Gd(NO3)(OH)2", "space_group": "P2_1", "property": "relaxed structure and ground state", "method": {"name": "PBE0", "program": "dft", "in_general": "The crystal is relaxed with density functional theory in a plane-wave PAW code, using PBE0, a hybrid functional with a quarter of exact exchange, with spin. DFT starts from a learned potential's guess (PET-MAD or PET-OMat) where that lies near the starting structure, and from the starting structure too where the guess goes far. A few collinear magnetic orders are tried wherever a moment survives, and the relaxation keeps the starting symmetry unless such an order lowers it. All this is at 0 K, for perfectly ordered crystals, without zero-point energy, spin–orbit coupling, a Hubbard U or long-range dispersion forces. Here r²SCAN relaxes each crystal first and searches its magnetic orders. PBE0 then relaxes it again on a coarser k-mesh, and its energy is corrected to the usual mesh by the change that r²SCAN shows between the two. In HSE06, where we tested it, that leaves an error of about 2 meV per atom in an insulator, and up to 20 in a metal. Where both functionals give a crystal no moments and a gap of over 0.15 eV, and r²SCAN shows that the coarser mesh displaces its structure, that is corrected in the same way."}, "values": {"volume_Å3_per_atom": 10.33, "density_g_per_cm3": 4.53, "formation_energy_eV_per_atom": -1.528, "band_gap_eV": 6.58, "least_direct_gap_eV": 6.58, "magnetic_order": "antiferromagnetic", "net_spin_moment_μB_per_formula_unit": 0.0, "largest_atomic_spin_moment_μB": 6.9}, "structure": {"cell": {"a": 6.406, "b": 3.736, "c": 7.809, "beta": 95.94}, "sites": [["Gd", "2a", 0.2391, 0, 0.4119], ["N", "2a", 0.2779, 0.3608, 0.0776], ["H", "2a", 0.0833, 1.0024, 0.7523], ["H", "2a", 0.3396, 0.4836, 0.6909], ["O", "2a", 0.015, 0.0085, 0.6366], ["O", "2a", 0.1554, 0.1068, 0.0937], ["O", "2a", 0.3087, 0.4812, 0.9394], ["O", "2a", 0.3713, 0.4858, 0.2161], ["O", "2a", 0.3782, 0.493, 0.575]], "relaxed_in": "PBE0", "starting_structure": "a measured one from the Crystallography Open Database", "before_relaxation": {"space_group": "P2_1", "cell": {"a": 6.355, "b": 3.723, "c": 7.749, "beta": 96.92}, "sites": [["Gd", "2a", 0.2369, 0, 0.4086], ["N", "2a", 0.2769, 0.3697, 0.0728], ["H", "2a", 0.0838, 0.9987, 0.7533], ["H", "2a", 0.3261, 0.4976, 0.6797], ["O", "2a", 0.02, 0.0097, 0.6403], ["O", "2a", 0.1529, 0.1111, 0.0842], ["O", "2a", 0.3104, 0.5017, 0.9319], ["O", "2a", 0.371, 0.4787, 0.2138], ["O", "2a", 0.3785, 0.5037, 0.5749]]}}, "measured": ["Measured at an unlisted temperature: a = 6.355 Å, b = 3.723 Å, c = 7.749 Å and β = 96.92° (Song et al., Chemistry of Materials, 2017; COD 4002700). The relaxed volume is 2.1% larger. In the measured cell, the relaxed fractional coordinates put every atom within 0.12 Å of its measured place."], "notes_on_the_results": {"notes": ["Relaxed Gd(NO₃)(OH)₂: space group P2_1, 18 atoms in the primitive cell, 10.33 Å³ per atom, 4.53 g/cm³", "Neighbours: Gd has 9 O at 2.36 to 2.65 Å. N has 3 O (1 at 1.20, 1 at 1.25 and 1 at 1.27 Å). H1 has 1 O at 0.96 Å, and faces 1 O at 2.64 Å (O–H···O 132°). H2 has 1 O at 0.96 Å, and faces 1 O at 1.97 Å (O–H···O 171°). O1 and O5 have 1 H at 0.96 Å and 3 Gd at 2.36 to 2.51 Å. O2 has 1 N at 1.25 Å and 1 Gd at 2.52 Å. O3 has 1 N at 1.20 Å. O4 has 1 N at 1.27 Å and 2 Gd at 2.57 and 2.65 Å. The shortest Gd–Gd distance is 3.74 Å.", "The strongest bonds, judged by their lengths, form layers, and the shortest contact between those is H–O at 1.97 Å. Between atoms other than H it is O–O at 2.93 Å.", "DFT ends in this structure both from the starting structure and from a learned potential's guess. Those two relaxations were in r²SCAN, from whose result PBE0 went on.", "Formation energy: −1.528 eV per atom, from ferromagnetic hcp Gd (space group P6_3/mmc), N₂ molecules, H₂ molecules and O₂ molecules.", "Magnetism: undecided, since PBE0 can't rank its best parallel and opposed orders. The results here are for the one that is antiferromagnetic, with no net moment. Spins are opposed in all of the Gd–Gd pairs at 3.74 Å and in half at 3.95 Å. The spins form alternating (012) layers, 2.7 Å apart. The moments within atomic spheres, whose radii are about 0.4 of each atom's shortest bond and so grow with it, are Gd ±6.90 μB. r²SCAN searched the magnetic orders from ten collinear starts, and its best with opposed spins was then relaxed in PBE0, as were parallel spins. In PBE0 it lies 0.6 meV per Gd below them, which is too little to rank them. The order that can't be ranked against this one has a net moment. In r²SCAN itself, the best order with opposed spins lies 0.9 meV per Gd below parallel spins.", "r²SCAN had relaxed the crystal to 10.06 Å³ per atom.", "Band gap (PBE0): 6.58 eV, direct. That is in the zone of the magnetic cell, which is twice as large as the crystal's primitive cell and folds its bands. The nitrate ion also absorbs light near 4.1 eV, by an excitation within the ion, which a band gap leaves out (in water at 303 nm: Holliman et al., 2017, Sci. Rep. 7, 11105). On this structure r²SCAN's gap is 4.30 eV, and direct."]}, "run_times": {"this_calculation": ["r²SCAN single point, 15 runs (spin-polarised): from 10 s (18 atoms, 36 k-points, light settings) to 18 s (18 atoms, 54 k-points) on 4 vCPUs (AMD EPYC), summing to 3.4 min.", "r²SCAN single point, 5 runs (spin-polarised): from 7 s (36 atoms, 16 k-points) to 28 s (36 atoms, 108 k-points) on 16 vCPUs (AMD EPYC), summing to 72 s.", "r²SCAN relaxation, 5 runs (spin-polarised): from 21 s (18 atoms, 54 k-points, 10 steps) to 94 s (36 atoms, 108 k-points, 2 steps) on 16 vCPUs, summing to 3.6 min.", "PBE0 single point, 2 runs (spin-polarised): 96 s (36 atoms, 16 k-points) and 2.5 min (18 atoms, 32 k-points) on 16 vCPUs (Intel Xeon).", "PBEsol+U single point, 2 runs (spin-polarised): 8 s (18 atoms, 18 k-points) and 14 s (36 atoms, 8 k-points) on 4 vCPUs (AMD EPYC).", "PBE0 single point, 2 runs (spin-polarised): 99 s (18 atoms, 32 k-points) and 7.2 min (36 atoms, 16 k-points) on 16 vCPUs.", "PBE0 relaxation, 2 runs (spin-polarised): 2.4 min (18 atoms, 32 k-points, 9 steps) and 4.5 min (36 atoms, 16 k-points, 8 steps) on 16 vCPUs.", "r²SCAN single point with band energies, 3 runs (36 atoms, 108 k-points, spin-polarised): from 51 s (bands at 31 k-points) to 95 s (bands at 15 k-points) on 16 vCPUs (AMD EPYC), summing to 3.8 min.", "PBE0 single point with band energies (36 atoms, 16 k-points, bands at 3 k-points, spin-polarised): 2.2 min on 16 vCPUs (AMD EPYC).", "Together these used 8.4 vCPU-hours."]}}